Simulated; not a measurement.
{"formula": "KCeO2", "space_group": "R-3m", "property": "relaxed structure and formation energy", "method": {"name": "r²SCAN+U (U = 1 eV on Ce)", "program": "dft", "known_error": "On oxides and halides of Ce and uranium in our tests, it missed measured formation enthalpies by 0.04 eV per atom on average."}, "notes": ["A learned potential took the relaxation's first steps, and DFT finished it. No distortion of lower symmetry was looked for, except any that an order of spins or orbitals brings, so the crystal may be unstable against one.", "The hull is built from a list of measured and predicted phases of these elements, in the same method. Most of those were relaxed by a learned potential and then loosely by DFT, which in a few left the potential's cell as it was.", "The energies of the metals with a U, and of O₂, F₂ and Cl₂, each have a shift that is fitted to measured formation enthalpies.", "The formation energy is relative to bcc K, Ce's fitted energy and O₂'s fitted energy.", "The electrons with a U may settle in several states, and this is the lowest that a search found in this cell. The moment on Ce is the spin alone, without the orbital moment, which opposes the spin and is usually larger.", "Its gap is called direct or indirect in the zone of the magnetic cell, which is 4 times as large as the crystal's primitive cell and folds its bands.", "In our tests on UO₂, CeO₂ and CeF₃, the gap in r²SCAN+U was about 1 to 3 eV too narrow (against the measured gaps in Chen and Kaltsoyannis, J. Phys. Chem. C 126, 11426, 2022; Lukens et al., Chemical Science, 2023; and Itoh et al., Journal of Luminescence, 2009).", "r²SCAN+U can choose the wrong magnetic order, or give one to a crystal that really has none."], "structure": {"cell": {"a": 3.66, "c": 18.636}, "sites": [["K", "3a", 0, 0, 0], ["Ce", "3b", 0, 0, 0.5], ["O", "6c", 0, 0, 0.2307]], "relaxed_in": "r²SCAN+U (U = 1 eV on Ce)", "before_relaxation": {"source": "a calculated one from the Alexandria database", "space_group": "R-3m", "cell": {"a": 3.642, "c": 18.882}, "sites": [["K", "3a", 0, 0, 0], ["Ce", "3b", 0, 0, 0.5], ["O", "6c", 0, 0, 0.2301]]}}, "values": {"formation_energy_eV_per_atom": -2.978, "energy_above_hull_meV_per_atom": 0, "band_gap_eV": 1.27, "gap_is_direct": true, "least_direct_gap_eV": 1.27, "density_g_per_cm3": 4.87, "volume_Å3_per_atom": 18.02, "magnetic_order": "antiferromagnetic", "kind_of_order_is_decided_in_this_method": true, "net_moment_μB_per_formula_unit": 0.0, "dimensions_of_bonding": 3, "is_polar": false, "nearest_neighbours_Å": {"Ce–O": 2.43, "K–O": 2.85}, "neighbours": {"K": "6 O at 2.85 Å [KO₆ octahedron, angles 80 to 100°]", "Ce": "6 O at 2.43 Å [CeO₆ octahedron, angles 82 to 98°]", "O": "3 Ce at 2.43 Å and 3 K at 2.85 Å"}, "shortest_distances_of_other_pairs_Å": {"K–K": 3.66, "Ce–Ce": 3.66, "K–Ce": 3.76}, "lowest_mixture_of_other_formulas": [{"formula": "K2CeO3", "space_group": "C2/m", "share_of_atoms": 0.5, "formation_energy_eV_per_atom": -2.691, "structure_is_by_analogy": true}, {"formula": "Ce2O3", "space_group": "Ia-3", "share_of_atoms": 0.417, "formation_energy_eV_per_atom": -3.795, "structure_is_from": "the Materials Project"}, {"formula": "K", "share_of_atoms": 0.083}], "energy_above_that_mixture_meV_per_atom": -51}, "notes_on_the_results": {"notes": ["The lowest orders that were compared lie within 1 meV per magnetic atom of each other, so in this method the crystal would order only below about 10 K, if at all, unless other pairs of spins couple more strongly.", "Through its 6 O, Ce shares edges with 6 Ce. That count leaves out K.", "Another structure of this formula, one built by analogy with a form of KNdO₂, in space group P6_3/mmc, lies 8 meV per atom above the crystal.", "The relaxed crystal is itself among the listed phases, one built by analogy with a form of KNdO₂.", "Occupations of the f shells' natural orbitals, out of 1 for each spin, with U = 1 eV on Ce: Ce, majority 0.98, 0.05, 0.03 × 2, 0.01 × 3 and minority 0.04, 0.02 × 2, 0.01 × 3, 0.00."]}, "run_times": {"relaxation_and_ground_state": ["The learned potential PET-MAD, first guess at the structure, which DFT may not use (4 atoms): 11 s on 4 vCPUs (AMD EPYC).", "r²SCAN+U single point, 17 runs: from 2 s (4 atoms, 108 k-points, light settings) to 48 s (8 atoms, 256 k-points, spin-polarised) on 4 vCPUs, summing to 5.0 min.", "r²SCAN+U single point, 2 runs (16 atoms, spin-polarised): 12 s (64 k-points, light settings) and 27 s (128 k-points) on 16 vCPUs (AMD EPYC).", "r²SCAN+U search for the lowest filling of the orbitals, 2 runs (spin-polarised, light settings): 5 s (4 atoms, 32 k-points) and 11 s (16 atoms, 8 k-points) on 4 vCPUs (AMD EPYC).", "r²SCAN+U relaxation (4 atoms, 196 k-points, spin-polarised, 6 steps): 43 s on 4 vCPUs (AMD EPYC).", "r²SCAN+U single point with band energies, 2 runs (16 atoms, 128 k-points, spin-polarised): 33 s (bands at 44 k-points) and 34 s (bands at 88 k-points) on 16 vCPUs.", "Together these used 53 vCPU-minutes."]}}